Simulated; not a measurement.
{"formula": "HfCuSi", "space_group": "P4/nmm", "property": "plasma frequency and Fermi velocity", "method": {"name": "r²SCAN", "program": "The DFT code and BoltzTraP2 26.3.1", "known_error": "In our tests on 28 metals, its plasma frequencies missed the measured ones by 13% in the median and were mostly too high, most of all in the magnets Fe and FeSn, at 1.7 and 2.6 times the measured."}, "notes": ["BoltzTraP2 interpolated the bands from 216 irreducible k-points. The sums over the Fermi surface are at 300 K, without spin–orbit coupling. The plasma frequency is Drude's, unscreened. All electrons are taken to have one mean free path λ, which isn't calculated. Correlations that make electrons heavier are left out."], "values": {"plasma_frequency_eV": 5.09, "rms_fermi_velocity_1e5_m_per_s": 6.93, "resistivity_times_mean_free_path_1e-16_ohm_m2": 13.4, "lowest_plasma_frequency_eV": 5.05, "highest_plasma_frequency_eV": 5.11, "resistivity_times_mean_free_path_along_best_axis_1e-16_ohm_m2": 12.7, "resistivity_times_mean_free_path_along_worst_axis_1e-16_ohm_m2": 13.7}, "structure": {"origin_choice": 2, "cell": {"a": 3.708, "c": 6.596}, "sites": [["Hf", "2c", 0.25, 0.25, 0.3508], ["Cu", "2a", 0.75, 0.25, 0], ["Si", "2c", 0.25, 0.25, 0.7651]], "relaxed_in": "r²SCAN", "starting_structure": "a calculated one from the Alexandria database"}, "ground_state": {"method": "r²SCAN", "program": "dft", "energy_above_hull_meV_per_atom": 0, "magnetic_order": "none"}, "notes_on_the_results": {"notes": ["The plasma frequency is 5.11 eV in the ab plane and 5.05 along c, with a root mean square of 5.09. On their own k-mesh, these sums have 0.31 states per eV and atom at the Fermi level.", "The resistivity times λ is 13.7 × 10⁻¹⁶ Ω m² in the ab plane and 12.7 along c, with a harmonic mean of 13.4."]}, "run_times": {"this_property": ["r²SCAN single point with band energies, 3 runs (6 atoms, 486 k-points): from 13 s (bands at 90 k-points) to 23 s (bands at 320 k-points) on 4 vCPUs (AMD EPYC), summing to 53 s.", "BoltzTraP2, band interpolation and Boltzmann transport, 2 runs (6 atoms, 3 bands): 6 s (90 irreducible k-points) and 7 s (216 irreducible k-points) on 4 vCPUs (AMD EPYC).", "Together these used 4.4 vCPU-minutes."]}}